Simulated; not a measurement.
{"formula": "K2Mn(SeO4)2·2H2O", "space_group": "P-1", "property": "refractive index and optical absorption", "method": {"name": "r²SCAN+U by independent particles, moved to HSE06's gap, without excitons, local fields, phonons or spin–orbit coupling", "program": "dft", "known_error": "We have no test on magnets, and in our tests on 54 other crystals with direct gaps over 1.2 eV, it missed the refractive index measured below the gap by 3% on average."}, "notes": ["In a magnet one shift for all transitions is crude, and those within an ion's own shell, which colour many such crystals, are missing.", "The onsets share the error of HSE06's gap. We have no test on such salts of divalent manganese, and in our tests on ten ionic halides without moments, to which it gave 4 to 6 eV, HSE06 was 1.1 to 2.6 eV narrower than the measured band gap.", "The remaining notes are on the crystal's structure and ground state.", "In our tests on oxides of divalent Mn or Ni, the gap in r²SCAN with a U was mostly too narrow, by up to 1.8 eV.", "r²SCAN+U can choose the wrong magnetic order, or give one to a crystal that really has none."], "structure": {"cell": {"a": 5.669, "b": 6.516, "c": 7.494, "alpha": 109.82, "beta": 97.27, "gamma": 105.22}, "sites": [["K", "2i", 0.2762, 0.6802, 0.2688], ["Mn", "1a", 0, 0, 0], ["H", "2i", 0.1324, -0.0163, 0.6801], ["H", "2i", 0.1478, 0.1546, 0.3976], ["Se", "2i", 0.3653, 0.6915, 0.7723], ["O", "2i", 0.0331, 1.0085, 0.2988], ["O", "2i", 0.1577, 0.7186, 0.9094], ["O", "2i", 0.269, 0.4273, 0.6091], ["O", "2i", 0.3967, 0.881, 0.6697], ["O", "2i", 0.3627, 0.2635, 0.0847]], "relaxed_in": "r²SCAN+U (U = 1.7 eV on Mn)", "starting_structure": "a measured one from the Crystallography Open Database"}, "values": {"refractive_index_at_long_wavelengths": 1.63, "electronic_permittivity": 2.66, "refractive_index_at_589_nm": 1.65, "refractive_index_at_589_nm_by_polarisation": {"at 18° from c": 1.62, "at 61° from b": 1.66, "at 29° from a": 1.66}, "birefringence_at_long_wavelengths": 0.039, "birefringence_at_589_nm": 0.043, "abbe_number": 49, "onset_of_direct_absorption_at_1_per_μm_eV": 4.92, "onset_above_band_gap_eV": 0.7, "onset_of_direct_absorption_at_10_per_μm_eV": 5.43, "direct_absorption_at_589_nm_per_μm": 0, "efficiency_of_an_ideal_solar_cell_0.5_μm_thick_by_direct_absorption_percent": 0.0}, "ground_state": {"method": "r²SCAN+U", "program": "dft", "energy_above_hull_meV_per_atom": 0, "magnetic_order": "antiferromagnetic"}, "notes_on_the_results": {"notes": ["Every transition is moved up by 1.12 eV, which makes the least direct gap 4.22 eV, as in HSE06. That is also its band gap.", "The transition across r²SCAN+U's least direct gap is forbidden or nearly so: its Kane energy 2|p|²/m is under 0.01 eV. The first transition at that point whose mean Kane energy is 1 eV or more lies 2.30 eV higher.", "Direct absorption that is under 1 per μm, but can still matter in a thick piece, begins at the least direct gap of 4.22 eV.", "Some polarisation reaches 1 per μm at 4.72 eV, and at 6.41 eV all of them do, a spread of 1.70 eV. The first polarisation lies at 9° from a and the last at 30° from b, 83° apart. In between, the strongest absorption falls back to 0.70 per μm, at 6.00 eV.", "Up to 11 eV, the mean ε₂, smoothed, has peaks of 0.66 at 5.5 eV, 2.1 at 8.3 eV and 2.7 at 10.2 eV."]}, "run_times": {"this_property": ["HSE06 single point with band energies (38 atoms, 18 k-points, bands at 6 k-points, spin-polarised): 91 s on 16 vCPUs (AMD EPYC).", "r²SCAN+U single point with independent-particle optics, 2 runs (38 atoms, 105 k-points, spin-polarised): 2.0 min (1 k-point for the optics, 68 empty bands) and 41 min (118 empty bands) on 16 vCPUs (AMD EPYC).", "Together these used 12 vCPU-hours."]}}